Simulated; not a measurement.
{"formula": "SrMg11", "space_group": "I4_1/amd", "property": "optical response and colour of a metal", "method": {"name": "r²SCAN", "program": "dft", "known_error": "In our tests on 21 metals, its reflectance near 633 nm missed the measured one by 4 percentage points in the median, but by 19 to 28 in copper, TiN and AuAl₂, and in an earlier test by 38 in VN."}, "notes": ["The spectrum is that of independent particles, without local fields or spin–orbit coupling. The free electrons' damping isn't calculated, but taken as 0.1 eV. The transitions between bands are smeared by 0.1 eV, and their lifetimes, which would smooth peaks and dips, are left out.", "A reflectance is a flat surface's at normal incidence, and the colour is that of its mirror reflection in daylight. They and ε are means over polarisations. The film is free-standing and has that mean ε, and the sunlight is AM1.5G. The sphere is far smaller than the wavelength, and a value for a range is a mean over photon energy.", "The lowest plasmon is taken as the first energy at which ε₁ rises through zero with an ε₂ under 2, or under 5 if that zero is sharp. The strongest peak of energy loss can lie far higher. Over 8 eV ε₁ often grazes zero, so the plasmon can be many eV wide, and another zero could have counted. Its energy hasn't been tested against measurement."], "values": {"unscreened_plasma_energy_of_free_electrons_eV": 3.43, "least_unscreened_plasma_energy_over_polarisations_eV": 3.22, "polarisation_of_plasmon_and_onset": "none, as they are those of the mean ε", "lowest_plasmon_eV": 10.23, "interband_onset_eV": null, "reflectance_percent": {"450 nm": 85, "550 nm": 84, "633 nm": 84, "650 nm": 84}, "permittivity_at_633_nm": {"ε1": -26, "ε2": 15}, "interband_ε2": {"0.5 eV": 137, "0.75 eV": 124, "1 eV": 85, "1.25 eV": 55, "1.5 eV": 32, "2 eV": 14, "3 eV": 3.5, "5 eV": 0.86}, "plasmonic_quality_−ε1/ε2_at_633_nm": 1.8, "colour_CIELAB": {"L*": 94, "a*": 0, "b*": -1, "C*": 1}, "sunlight_absorbed_by_an_opaque_piece_percent": 17, "daylight_through_a_10_nm_film_percent": 24, "width_of_hyperbolic_range_eV": 0.0, "absorption_of_a_small_sphere_in_water_um2_per_um3": {"400 to 700 nm": 8.3, "700 to 1350 nm": 1.9}, "mean_interband_ε2_from_800_to_2500_nm": 85}, "structure": {"origin_choice": 2, "cell": {"a": 12.38, "c": 7.955}, "sites": [["Sr", "4a", 0, 0.75, 0.125], ["Mg", "4b", 0, 0.25, 0.375], ["Mg", "8d", 0, 0, 0.5], ["Mg", "32i", 0.1235, 0.045, 0.1817]], "relaxed_in": "r²SCAN", "starting_structure": "a calculated one from the Alexandria database"}, "ground_state": {"method": "r²SCAN", "program": "dft", "energy_above_hull_meV_per_atom": 11, "magnetic_order": "none"}, "notes_on_the_results": {"notes": ["The free electrons' plasma energy is 3.43 eV (3.5 across c and 3.2 along c). The mean ε₁ first rises through zero at 0.36 eV, but with an ε₂ of 164 that is too damped to count as a plasmon. The lowest zero that is sharp, or has little loss, is the plasmon at 10.23 eV.", "The mean ε₂ of the transitions between bands is already over 1 at 0.3 eV, the lowest energy that is looked at, so no onset is given. But it falls under 1 higher up. Counting only energies below 5 eV, it stays there longest from 4.65 eV, and that stretch lasts up to 20 eV, as far as is looked. A clear window, in which it stays under 1 just above the plasmon, is looked for only where the plasmon lies under 5 eV.", "The absorption of a small sphere of it in water has no strong, clear peak between 0.5 and 5 eV, but rises to 609 μm² per μm³ by 5 eV. The sphere's plasmon needs ε₁ near −3.5 and a small ε₂.", "From 0.53 eV to 0.70 eV, ε₁ is negative for one polarisation and positive for another, and that is the widest of several such stretches. But to count as hyperbolic it has to be larger in size than ε₂ in both, and no such range is 0.05 eV wide. Within that stretch it comes nearest at 0.64 eV, where ε is −20 + 142i across c and 27 + 162i along c."]}, "run_times": {"this_property": ["r²SCAN single point with independent-particle optics (24 atoms, 96 k-points, 48-point k-mesh for the optics, 302 bands, k·p interpolation between the k-points): 51 s on 16 vCPUs (Intel Xeon)."]}}